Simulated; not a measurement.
{"formula": "ScAl3C3", "space_group": "P6_3/mmc", "property": "lattice thermal conductivity", "of": {"temperature_K": 300}, "method": {"name": "harmonic phonons by finite displacements in r²SCAN", "program": "Our DFT code for the forces and phonopy 4.13 for the interpolation, with our own scripts for the force constants and sums", "known_error": "In our tests of r²SCAN, 11 of 136 crystals with a measured structure had an imaginary mode, and in 7 crystals whose lowest mode was at 20i to 73i cm⁻¹, VASP's lay within 9 cm⁻¹ of it."}, "notes": ["The remaining notes are on the crystal's structure and ground state.", "In an intermetallic compound, boride, carbide or silicide of a transition metal, the gap in r²SCAN can be too wide as well as too narrow."], "caution": "Some of these results are doubtful; see the notes after them.", "values": {"conductivity_W_per_m_K": null}, "structure": {"cell": {"a": 3.346, "c": 16.722}, "sites": [["Sc", "2a", 0, 0, 0], ["Al", "2c", "1/3", "2/3", 0.25], ["Al", "4f", "1/3", "2/3", 0.6295], ["C", "2d", "1/3", "2/3", 0.75], ["C", "4f", "1/3", "2/3", 0.0869]], "relaxed_in": "r²SCAN", "starting_structure": "a measured one from the Crystallography Open Database"}, "ground_state": {"method": "r²SCAN", "program": "our DFT code", "energy_above_hull_meV_per_atom": 0, "magnetic_order": "none"}, "notes_on_the_results": {"notes": ["No conductivity was calculated, since the Boltzmann equation needs every phonon to be real.", "There are imaginary modes at 2 of the 4 wavevectors that were calculated. The lowest calculated mode is 88i cm⁻¹ at M. It has 84% of its kinetic energy on Al and 12% on C, and moves the atoms mostly along c. Al moves furthest. So the crystal would distort at 0 K, unless zero-point motion prevents it. Heat can make such a structure stable, which harmonic phonons can't show."]}, "run_times": {"this_property": ["Our DFT code, r²SCAN single point (14 atoms, 576 k-points): 17 s on 4 vCPUs (AMD EPYC).", "Our DFT code, r²SCAN single point, 29 runs: from 15 s (14 atoms, 576 k-points) to 54 s (28 atoms, 288 k-points) on 16 vCPUs (AMD EPYC), summing to 15 min.", "Our DFT code, r²SCAN DFPT permittivity and Born charges with their ground state (14 atoms, 128 k-points, 363-point k-mesh for the density and further k-points of its own for the field's response): 24 s on 16 vCPUs (AMD EPYC).", "phonopy, phonon spectrum and thermal properties from given force constants (14 atoms): 3 s on 4 vCPUs (AMD EPYC).", "phonopy, phonon density of states from given force constants (14 atoms): 2 s on 4 vCPUs (AMD EPYC).", "Together these used 4.2 vCPU-hours."]}}